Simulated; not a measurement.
{"formula": "Zr3TiO8", "space_group": "I-42m", "property": "thermal expansion", "method": {"name": "harmonic phonons by finite displacements in r²SCAN", "program": "Our DFT code for the forces and phonopy 4.13 for the interpolation, with our own scripts for the force constants and sums", "known_error": "In our tests of r²SCAN, 11 of 136 crystals with a measured structure had an imaginary mode, and in 7 crystals whose lowest mode was at 20i to 73i cm⁻¹, VASP's lay within 9 cm⁻¹ of it."}, "notes": ["Wavevectors q are in the reciprocal axes of the conventional cell.", "The remaining notes are on the crystal's structure and ground state.", "In a wide-gap oxide of Ti, V, Nb, Ta, Mo or W, the gap in r²SCAN is typically 0 to 15% below the measured edge of absorption, by our tests."], "caution": "Some of these results are doubtful; see the notes after them.", "values": {"mean_linear_expansion_at_300_K_1e-6_per_K": null}, "structure": {"cell": {"a": 5.041, "c": 10.462}, "sites": [["Zr", "2a", 0, 0, 0], ["Zr", "4d", 0, 0.5, 0.25], ["Ti", "2b", 0, 0, 0.5], ["O", "8i", 0.2073, 0.2073, 0.1572], ["O", "8i", 0.2222, 0.2222, 0.4085]], "relaxed_in": "r²SCAN", "starting_structure": "a calculated one from the Materials Project"}, "ground_state": {"method": "r²SCAN", "program": "our DFT code", "energy_above_hull_meV_per_atom": 22, "magnetic_order": "none"}, "notes_on_the_results": {"notes": ["No expansion was calculated, since the quasi-harmonic approximation needs every phonon to be real.", "There are imaginary modes at 1 of the 11 wavevectors that were calculated. The lowest calculated mode is 18i cm⁻¹ at q = (1/3, 0, 0). It has 46% of its kinetic energy on Zr and 45% on O. O moves furthest. So the crystal would probably distort at 0 K, unless zero-point motion prevents it. Heat can make such a structure stable, which harmonic phonons can't show."]}, "run_times": {"this_property": ["Our DFT code, r²SCAN single point, 16 runs (12 atoms): from 10 s (128 k-points) to 21 s (96 k-points) on 4 vCPUs (AMD EPYC), summing to 4.3 min.", "Our DFT code, r²SCAN single point, 111 runs: from 10 s (24 atoms, 64 k-points) to 62 s (72 atoms, 16 k-points) on 16 vCPUs (AMD EPYC), summing to 49 min.", "Our DFT code, r²SCAN DFPT permittivity and Born charges with their ground state (12 atoms, 75 k-points, further k-points of its own for the field's response): 14 s on 4 vCPUs (Intel Xeon 6975P-C).", "phonopy, phonon spectrum and thermal properties from given force constants (12 atoms): 5 s on 4 vCPUs (AMD EPYC).", "phonopy, phonon density of states from given force constants (12 atoms): 3 s on 4 vCPUs (AMD EPYC).", "Together these used 13 vCPU-hours."]}}